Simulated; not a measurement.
{"formula": "V6RhGe", "space_group": "Pm-3", "property": "optical response and colour of a metal", "method": {"name": "r²SCAN", "program": "dft", "known_error": "In our tests on 21 metals, its reflectance near 633 nm missed the measured one by 4 percentage points in the median, but by 19 to 28 in copper, TiN and AuAl₂, and in an earlier test by 38 in VN."}, "notes": ["The spectrum is that of independent particles, without local fields or spin–orbit coupling. The free electrons' damping isn't calculated, but taken as 0.1 eV. The transitions between bands are smeared by 0.1 eV, and their lifetimes, which would smooth peaks and dips, are left out.", "A reflectance is a flat surface's at normal incidence, and the colour is that of its mirror reflection in daylight. They and ε are means over polarisations. The film is free-standing and has that mean ε, and the sunlight is AM1.5G. The sphere is far smaller than the wavelength, and a value for a range is a mean over photon energy.", "The lowest plasmon is taken as the first energy at which ε₁ rises through zero with an ε₂ under 2, or under 5 if that zero is sharp. The strongest peak of energy loss can lie far higher. Over 8 eV ε₁ often grazes zero, so the plasmon can be many eV wide, and another zero could have counted. Its energy hasn't been tested against measurement."], "values": {"unscreened_plasma_energy_of_free_electrons_eV": 2.9, "lowest_plasmon_eV": 18.33, "interband_onset_eV": null, "reflectance_percent": {"450 nm": 61, "550 nm": 68, "633 nm": 68, "650 nm": 69}, "permittivity_at_633_nm": {"ε1": -11, "ε2": 35}, "interband_ε2": {"0.5 eV": 101, "0.75 eV": 52, "1 eV": 65, "1.25 eV": 68, "1.5 eV": 54, "2 eV": 34, "3 eV": 18, "5 eV": 9.8}, "plasmonic_quality_−ε1/ε2_at_633_nm": 0.31, "colour_CIELAB": {"L*": 85, "a*": 0, "b*": 5, "C*": 5}, "sunlight_absorbed_by_an_opaque_piece_percent": 33, "daylight_through_a_10_nm_film_percent": 13, "absorption_of_a_small_sphere_in_water_um2_per_um3": {"400 to 700 nm": 11, "700 to 1350 nm": 2.5}, "mean_interband_ε2_from_800_to_2500_nm": 63}, "structure": {"cell": {"a": 4.742}, "sites": [["V", "6f", 0.248, 0, 0.5], ["Rh", "1a", 0, 0, 0], ["Ge", "1b", 0.5, 0.5, 0.5]], "relaxed_in": "r²SCAN", "starting_structure": "a calculated one, made by putting other elements into a structure from the Materials Project or the Crystallography Open Database and relaxing it with the learned potential PET-OMat"}, "ground_state": {"method": "r²SCAN", "program": "dft", "energy_above_hull_meV_per_atom": 27, "magnetic_order": "none"}, "notes_on_the_results": {"notes": ["The mean ε₁ first rises through zero at 0.70 eV, but with an ε₂ of 57 that is too damped to count as a plasmon. The lowest zero that is sharp, or has little loss, is the plasmon at 18.33 eV.", "The mean ε₂ of the transitions between bands is already over 1 at 0.3 eV, the lowest energy that is looked at, so no onset is given. A clear window, in which it stays under 1 just above the plasmon, is looked for only where the plasmon lies under 5 eV.", "The absorption of a small sphere of it in water has no strong, clear peak between 0.5 and 5 eV, but rises to 55 μm² per μm³ by 5 eV. The sphere's plasmon needs ε₁ near −3.5 and a small ε₂."]}, "run_times": {"this_property": ["r²SCAN single point with independent-particle optics (8 atoms, 9×9×9 k-mesh, 124 bands, k·p interpolation between the k-points): 44 s on 4 vCPUs (AMD EPYC)."]}}